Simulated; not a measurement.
{"formula": "Hg3AsS4Br", "space_group": "P6_3mc", "property": "electronic permittivity and Born charges", "method": {"name": "HSE06 perturbation theory, with the ions held, on the structure from r²SCAN", "program": "dft", "known_error": "In our tests of HSE06 on 19 crystals without moments, the electronic permittivity was typically 2% from the measured one, and at worst 35% too low."}, "notes": ["Those differ slightly, which adds to the error of any difference between the runs, and can by itself fail a check.", "The indices and the reflectance, at normal incidence, hold well below the gap and above the vibrations, and the polarisability is by Clausius and Mossotti's relation. A single permittivity is a mean over directions, and the single index and the reflectance follow from the mean electronic permittivity. The principal indices are listed lowest first, and the birefringence is their spread.", "Tensors have x along a and y in the plane of a and b, and a Born tensor is that of the atom at its site's listed position, with a row for each direction of the field. An element's sites are numbered in the structure's order.", "The structure's stability wasn't tested in HSE06.", "The values leave out spin–orbit coupling.", "The remaining notes are on the crystal's structure and ground state.", "The gap in r²SCAN is typically 20 to 30% too narrow, by our tests."], "caution": "Some of these results are doubtful; see the notes after them.", "structure": {"cell": {"a": 7.505, "c": 9.626}, "sites": [["Hg", "6c", 0.496, 0.504, 0], ["As", "2a", 0, 0, 0.0128], ["S", "2b", "1/3", "2/3", 0.1328], ["S", "6c", 0.1492, 0.8508, 0.3874], ["Br", "2b", "1/3", "2/3", 0.7174]], "relaxed_in": "r²SCAN", "starting_structure": "a measured one from the Crystallography Open Database"}, "values": {"electronic_permittivity": 6.1, "refractive_index": 2.47, "principal_refractive_indices": [2.132, 2.622, 2.622], "birefringence": 0.49, "reflectance_below_the_gap": 0.179, "electronic_polarisability_Å3_per_formula_unit": 35.3, "electronic_permittivity_tensor": [[6.87, 0, 0], [0, 6.87, 0], [0, 0, 4.54]], "born_charges_e": [{"site": "Hg", "mean": 2.45, "tensor": [[2.78, 0.11, -0.36], [0.11, 2.91, 0.21], [0.12, -0.07, 1.67]]}, {"site": "As", "mean": 1.91, "tensor": [[2.63, 0, 0], [0, 2.63, 0], [0, 0, 0.47]]}, {"site": "S1", "mean": -1.85, "tensor": [[-2.22, 0, 0], [0, -2.22, 0], [0, 0, -1.1]]}, {"site": "S2", "mean": -1.86, "tensor": [[-2.68, 0.42, 0.35], [0.42, -2.2, -0.2], [-0.1, 0.06, -0.68]]}, {"site": "Br", "mean": -1.86, "tensor": [[-1.62, 0, 0], [0, -1.62, 0], [0, 0, -2.34]]}]}, "ground_state": {"method": "r²SCAN", "program": "dft", "energy_above_hull_meV_per_atom": 8, "magnetic_order": "none"}, "notes_on_the_results": {"notes": ["The field's k-mesh was a little too coarse. So HSE06's response is corrected by two thirds of the change that r²SCAN shows from that mesh to a converged one, since HSE06's electronic permittivity changed by about that share in our tests. Uncorrected, the mean electronic permittivity is 5.99."]}, "run_times": {"this_property": ["HSE06 single point (18 atoms, 18 k-points): 21 s on 16 vCPUs (AMD EPYC).", "HSE06 DFPT permittivity and Born charges with their ground state (18 atoms, 18 k-points): 6.8 min on 32 vCPUs (AMD EPYC).", "r²SCAN DFPT permittivity and Born charges with their ground state (18 atoms, 18 k-points): 70 s on 16 vCPUs (AMD EPYC).", "r²SCAN DFPT permittivity and Born charges with their ground state (18 atoms, 48 k-points, further k-points of its own for the field's response): 66 s on 16 vCPUs (AMD EPYC).", "Together these used 4.3 vCPU-hours."]}}